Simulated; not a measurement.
{"formula": "MgZrGaAl", "space_group": "Pmmm", "property": "relaxed structure and formation energy", "method": {"name": "r²SCAN", "program": "dft", "known_error": "On alloys and other crystals with few anions or none in our tests, it missed measured formation enthalpies by 0.05 eV per atom and volumes by 1.5% on average. Its competing phases and elements may have used any of our builds. Put on one zero, their energies agreed within 0.13 meV per atom in nine of ten, but about one magnetic run in fifty ended in another state."}, "notes": ["A learned potential took the relaxation's first steps, and DFT finished it. No distortion of lower symmetry was looked for, except any that an order of spins or orbitals brings, so the crystal may be unstable against one.", "The hull is built from a list of measured and predicted phases of these elements, in the same method. Most of those were relaxed by a learned potential and then loosely by DFT, which in a few left the potential's cell as it was.", "In our tests the cohesive energies of 22 transition metals missed by 0.4 eV per atom on average, and a compound carries its elements' errors in proportion.", "The states at the Fermi level are averaged over about 0.1 eV.", "Our list of phases has no other structure of this formula, so none was compared."], "structure": {"cell": {"a": 4.065, "b": 4.202, "c": 4.216}, "sites": [["Mg", "1a", 0, 0, 0], ["Zr", "1g", 0, 0.5, 0.5], ["Ga", "1f", 0.5, 0.5, 0], ["Al", "1d", 0.5, 0, 0.5]], "relaxed_in": "r²SCAN", "before_relaxation": {"source": "a calculated one from the Alexandria database", "space_group": "Pmmm", "cell": {"a": 4.058, "b": 4.237, "c": 4.253}, "sites": [["Mg", "1a", 0, 0, 0], ["Zr", "1g", 0, 0.5, 0.5], ["Ga", "1f", 0.5, 0.5, 0], ["Al", "1d", 0.5, 0, 0.5]]}}, "values": {"formation_energy_eV_per_atom": -0.439, "energy_above_hull_meV_per_atom": 41, "cohesive_energy_eV_per_atom": 3.9, "band_gap_eV": 0.0, "states_at_fermi_level_per_eV_per_atom": 0.26, "unenhanced_sommerfeld_coefficient_mJ_per_K2_per_mol_of_atoms": 0.61, "density_g_per_cm3": 4.89, "volume_Å3_per_atom": 18.0, "magnetic_order": "none", "dimensions_of_bonding": 3, "is_polar": false, "nearest_neighbours_Å": {"Mg–Ga": 2.92, "Zr–Al": 2.92}, "neighbours": {"Mg": "4 Ga at 2.92 Å, 4 Al at 2.93 Å and 4 Zr at 2.98 Å [cuboctahedron]", "Zr": "4 Al at 2.92 Å, 4 Ga at 2.93 Å and 4 Mg at 2.98 Å [cuboctahedron]", "Ga": "4 Mg at 2.92 Å, 4 Zr at 2.93 Å and 4 Al at 2.98 Å [cuboctahedron]", "Al": "4 Zr at 2.92 Å, 4 Mg at 2.93 Å and 4 Ga at 2.98 Å [cuboctahedron]"}, "lowest_mixture_of_other_formulas": [{"formula": "ZrGaAl", "space_group": "Pnma", "share_of_atoms": 0.75, "formation_energy_eV_per_atom": -0.64, "structure_is_by_analogy": true}, {"formula": "Mg", "share_of_atoms": 0.25}], "energy_above_that_mixture_meV_per_atom": 41}, "notes_on_the_results": {"notes": ["The formation energy is relative to hcp Mg, ω-Zr (lower in r²SCAN than its usual form), α-Ga and fcc Al.", "No lower state came from starting with parallel or opposed spins."]}, "run_times": {"relaxation_and_ground_state": ["The learned potential PET-MAD, first guess at the structure, which DFT may not use (4 atoms): 11 s on 4 vCPUs (Intel Xeon).", "r²SCAN single point, 8 runs: from 5 s (4 atoms, 432 k-points, light settings) to 12 s (8 atoms, 216 k-points, spin-polarised, light settings) on 4 vCPUs (AMD EPYC), summing to 69 s.", "r²SCAN relaxation (4 atoms, 504 k-points, 6 steps): 14 s on 4 vCPUs (AMD EPYC).", "r²SCAN relaxation (4 atoms, 2,904 k-points, 5 steps): 15 s on 16 vCPUs (AMD EPYC).", "r²SCAN single point with band energies (4 atoms, 588 k-points, bands at 462 k-points): 10 s on 4 vCPUs (AMD EPYC).", "Together these used 11 vCPU-minutes."]}}